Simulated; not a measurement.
{"formula": "BeGeAsP", "space_group": "Cc", "property": "effective masses", "method": {"name": "r²SCAN without spin–orbit coupling or phonons, as the bare bands' conductivity masses, averaged over each edge's carriers at 300 K", "program": "The DFT code and BoltzTraP2 26.3.1", "known_error": "In our tests against HSE06 with spin–orbit coupling, r²SCAN's mean masses were 8% off for the electrons of 12 semiconductors and 13% off for the holes of nine, which were mostly too light."}, "notes": ["A carrier's mass is the harmonic mean over directions.", "The distance to the next band is the least at one k-point, among the states within 0.1 eV of the edge.", "Coordinates of k are in the reciprocal axes of the conventional cell."], "values": {"electron_mass_mₑ": 0.38, "electron_masses_by_direction_mₑ": {"at 15° from a": 0.3, "along b": 0.33, "at 15° from the normal to the ab plane": 0.66}, "electron_density_of_states_mass_mₑ": 0.58, "effective_density_of_conduction_states_at_300_K_per_cm3": 1.1e+19, "conduction_bottom_at": "near k = (0, 0, 0.45)", "distance_to_the_next_conduction_band_eV": 0.0, "hole_mass_mₑ": 0.32, "hole_masses_by_direction_mₑ": {"at 17° from c": 0.15, "along b": 0.55, "at 17° from the normal to the bc plane": 0.98}, "hole_density_of_states_mass_mₑ": 0.58, "effective_density_of_valence_states_at_300_K_per_cm3": 1.1e+19, "valence_top_at": "Γ", "distance_to_the_next_valence_band_eV": 0.01}, "structure": {"cell": {"a": 7.485, "b": 7.485, "c": 6.491, "beta": 125.17}, "sites": [["Be", "4a", 0, 0.1336, 0], ["Ge", "4a", 0.0134, 0.3802, 0.5], ["As", "4a", 0.1179, 0.1106, 0.7502], ["P", "4a", 0.1448, 0.3625, 0.2499]], "relaxed_in": "r²SCAN", "starting_structure": "a calculated one from the Open Quantum Materials Database"}, "ground_state": {"method": "r²SCAN", "program": "dft", "energy_above_hull_meV_per_atom": 3, "magnetic_order": "none"}, "notes_on_the_results": {"notes": ["The remaining notes are on the crystal's structure and ground state.", "At its size, the gap in r²SCAN is typically 20 to 40% too narrow, by our tests, and can be under half the real one."]}, "run_times": {"this_property": ["r²SCAN single point with band energies (8 atoms, 147 k-points, bands at 116 k-points): 23 s on 4 vCPUs (AMD EPYC).", "r²SCAN single point with band energies, 4 runs (8 atoms, 147 k-points): from 10 s (bands at 320 k-points) to 13 s (bands at 286 k-points) on 16 vCPUs (AMD EPYC), summing to 46 s.", "BoltzTraP2, band interpolation and Boltzmann transport (8 atoms, 7 bands, 619 irreducible k-points): 9 s on 4 vCPUs (AMD EPYC).", "Together these used 14 vCPU-minutes."]}}